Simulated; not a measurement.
{"formula": "Fe3O4", "space_group": "Imma", "property": "magnetic ordering temperature, exchange couplings and magnons", "method": {"name": "r²SCAN linear response, with a classical Monte Carlo", "program": "The DFT code and UppASD 6.0.2", "known_error": "On insulators it came within a fifth of the measured ordering temperature for 10 of 16 in our first test, but within a quarter for only 3 of 11 in a second, where it gave 0.5 to 5 times the measured one."}, "notes": ["The spins are turned slightly, with all the electrons free to relax, and the energy is mapped on E = −Σ J e·e over pairs of unit vectors, so a positive J favours parallel spins.", "The response is on a k-mesh of 600 points, with 152 empty bands and a smearing of 0.1 eV.", "The response leaves out the U with which the crystal was relaxed.", "The Curie–Weiss temperature is much rougher than an ordering temperature, and can have the wrong sign where couplings compete.", "An element's sites are numbered as they come in the structure.", "The remaining notes are on the crystal's structure and ground state.", "In our tests on oxides, the gap in r²SCAN with a U missed measured ones by 0.5 eV on average, and was about as often too wide as too narrow.", "r²SCAN+U can choose the wrong magnetic order, or give one to a crystal that really has none."], "values": {"curie_temperature_K": null}, "structure": {"cell": {"a": 5.914, "b": 5.979, "c": 8.506}, "sites": [["Fe", "4a", 0, 0, 0], ["Fe", "4c", 0.25, 0.25, 0.25], ["Fe", "4e", 0, 0.25, 0.6309], ["O", "8h", 0, 0.0041, 0.2382], ["O", "8i", 0.2358, 0.25, 0.9982]], "relaxed_in": "r²SCAN+U (U = 2.5 eV on Fe)", "starting_structure": "a calculated one from the Materials Project"}, "measured": ["The measured magnetic order is ferrimagnetic, with the tetrahedral and octahedral sites' moments antiparallel, for the crystal whose published structure has space group Fd-3m (quoted by Mathon et al., arXiv:physics/0407014, 2004).", "The measured Curie temperature is 858 K, for the crystal whose published structure has space group Fd-3m (quoted by Ziese, arXiv:cond-mat/0111263, 2001).", "A real order can be non-collinear, or repeat over a longer distance than any of the few arrangements that are calculated."], "ground_state": {"method": "r²SCAN+U", "program": "dft", "energy_above_hull_meV_per_atom": 0, "magnetic_order": "ferrimagnetic"}, "notes_on_the_results": {"notes": ["Since this calculation closes the gap, none of the figures below is given as a value.", "In this calculation it is a metal, although the ground state has a gap, so what follows are a metal's couplings and may be far from the insulator's. Its spins are Fe1 4.36, Fe2 4.18 and Fe3 4.55 μB, with what they induce around them.", "The chief couplings in meV, each with the first atom's number of such neighbours and how their spins lie: Fe2–Fe2 +17.2 (2 at 2.96 Å, parallel); Fe1–Fe1 +30.2 (2 at 2.99 Å, parallel); Fe1–Fe2 +18.2 (4 at 2.99 Å, parallel); Fe1–Fe3 −38.0 (2 at 3.48 Å, opposed), −29.4 (4 at 3.50 Å, opposed); Fe2–Fe3 −27.6 (4 at 3.49 Å, opposed), −21.5 (2 at 3.56 Å, opposed).", "All of one atom's couplings add up to: Fe1 +316, Fe2 +249, Fe3 +343 meV. In such a sum each counts as positive where it favours this order. The model fades them out between 7 and 14 Å, and each sum is of the faded ones, though the chief couplings are given whole. In the model, parallel spins lie 230 meV per spin above this order, with the structure held.", "In the model this order is stable against every small turn, so no spiral, canting or other order lies lower.", "In a classical Monte Carlo (UppASD) it orders at 935 K, against 1190 K in mean field. The Curie–Weiss temperature is −641 K. In a ferrimagnet the Curie–Weiss temperature describes only the susceptibility far above the transition, and says little about the transition itself.", "Magnons, by UppASD's linear spin-wave theory without anisotropy: their band is 176 meV wide, and the stiffness D of ħω = Dq² is 817 meV Å². That is an exchange stiffness A of 17 pJ/m. The higher magnons would be broadened by the electrons' spin flips."]}, "run_times": {"this_property": ["r²SCAN single point (14 atoms, 5×5×5 k-mesh, spin-polarised, light settings): 26 s on 4 vCPUs (AMD EPYC).", "r²SCAN single point with exchange couplings (14 atoms, 600 k-points, spin-polarised): 86 min on 16 vCPUs (AMD EPYC).", "UppASD, classical Heisenberg Monte Carlo temperature scan with the model's ground state and spin waves (6 spins and 1,434 couplings per cell, supercells of some thousands of spins): 21 s on 16 vCPUs (Intel Xeon).", "Together these used 23 vCPU-hours."]}}